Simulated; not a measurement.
{"formula": "TiCoBi", "space_group": "F-43m", "property": "Seebeck coefficient against doping and temperature", "of": {"carriers": "electrons"}, "method": {"name": "Boltzmann equation at a constant relaxation time, on HSE06's bands with spin–orbit coupling, as our own script fitted them to its levels and r²SCAN's", "program": "The DFT code and BoltzTraP2 26.3.1", "known_error": "In our tests on 16 doped crystals with gaps under 1 eV in r²SCAN, it missed 66 measured coefficients by 20 μV/K in the median, and nine in ten by under 70."}, "notes": ["BoltzTraP2 interpolated the bands from 142 k-points that symmetry leaves distinct, and misses further points near the edges by about 2 meV.", "In an intermetallic compound of a transition metal, HSE06 can make the gap far too wide.", "Each mass is that of one parabolic band with as many electrons and the same conductivity or Seebeck coefficient. Those are of the electrons alone, and count the undoped crystal's own among them.", "While one sign of carrier conducts, the coefficient depends on how the relaxation time changes with energy, and not on its length. The second set of values has scattering in proportion to the density of states, which in doped crystals missed measurements by more, nearly always falling short, and sometimes had the wrong sign.", "Doping only moves the Fermi level in the static crystal's bands, which is crude at 10²¹ per cm³. Phonon drag and polarons are left out, and whether the crystal can be so doped or so heated isn't calculated.", "The remaining notes are on the crystal's structure and ground state.", "r²SCAN puts the magnetic metals Cr, Fe and Co too low in energy beside many of their compounds, so one that has been made can seem unstable, most of all where that element is among its competing phases."], "caution": "Some of these results are doubtful; see the notes after them.", "structure": {"cell": {"a": 5.987}, "sites": [["Ti", "4a", 0, 0, 0], ["Co", "4c", 0.25, 0.25, 0.25], ["Bi", "4b", 0.5, 0.5, 0.5]], "relaxed_in": "r²SCAN", "starting_structure": "a calculated one, made by putting other elements into a structure from the Materials Project or the Crystallography Open Database and relaxing it with the learned potential PET-OMat"}, "values": {"net_doping_per_cm3": [1e+18, 1e+19, 1e+20, 1e+21], "seebeck_coefficient_microvolt_per_K": {"300 K": [-639, -441, -246, -84], "600 K": [-724, -525, -328, -145], "900 K": [-516, -571, -378, -188]}, "seebeck_coefficient_with_scattering_by_density_of_states_microvolt_per_K": {"300 K": [-601, -403, -209, -58], "600 K": [-680, -482, -286, -109], "900 K": [-431, -524, -332, -145]}, "conductivity_over_relaxation_time_1e18_per_ohm_m_s": {"300 K": [0.019, 0.19, 1.9, 21], "600 K": [0.02, 0.2, 2.0, 21], "900 K": [0.028, 0.2, 2.0, 20]}, "undoped_seebeck_coefficient_microvolt_per_K": {"600 K": 70, "900 K": 29}, "undoped_seebeck_coefficient_with_scattering_by_density_of_states_microvolt_per_K": {"600 K": 270, "900 K": 110}, "undoped_conductivity_over_relaxation_time_1e18_per_ohm_m_s": {"600 K": 0.0003, "900 K": 0.02}, "undoped_carriers_of_each_sign_per_cm3": {"600 K": 7000000000000000.0, "900 K": 4.7e+17}, "fermi_level_above_the_conduction_band_bottom_eV": {"300 K": [-0.13, -0.07, 0.0, 0.12], "600 K": [-0.31, -0.19, -0.06, 0.1], "900 K": [-0.49, -0.33, -0.15, 0.07]}, "conductivity_mass_in_electron_masses": {"300 K": [1.5, 1.5, 1.5, 1.4], "600 K": [1.4, 1.4, 1.4, 1.4], "900 K": [1.4, 1.4, 1.4, 1.4]}, "seebeck_mass_in_electron_masses": {"300 K": [3.1, 3.1, 3.0, 2.9], "600 K": [3.0, 3.0, 3.0, 2.9], "900 K": [2.9, 2.9, 2.9, 2.9]}, "highest_power_factor_over_relaxation_time_1e10_W_per_m_K2_s": {"300 K": 16, "600 K": 43, "900 K": 71}, "doping_at_that_power_factor_per_cm3": {"300 K": 5e+20, "600 K": 1e+21, "900 K": 1e+21}, "seebeck_coefficient_at_that_power_factor_microvolt_per_K": {"300 K": -126, "600 K": -145, "900 K": -188}, "gap_of_these_bands_eV": 1.1}, "ground_state": {"method": "r²SCAN", "program": "dft", "energy_above_hull_meV_per_atom": 1, "magnetic_order": "none"}, "notes_on_the_results": {"notes": ["The bands are r²SCAN's, corrected by a fit to HSE06's own levels at 58 k-points. Near the edges the fit misses a point that is left out of it by about 7 meV, on average.", "The bands have a gap of 1.10 eV, against a gap of 0.98 eV in r²SCAN with spin–orbit coupling.", "Within 0.3 eV of their bottom, the conduction bands have minima at X (3 valleys). Near the valence band's top the fit misses one of HSE06's own levels by 29 meV. Valleys with a barrier of under 15 meV between them count as one.", "The undoped crystal's own electrons and holes change the coefficient by 10 μV/K or more up to 10¹⁸ per cm³ at 900 K, and the second set's often at heavier doping and lower temperature too. Those values hang on the gap, and on giving electrons and holes the same relaxation time.", "The undoped values hang on the gap, and the coefficient above all on the assumption that electrons and holes have the same relaxation time. At 600 K they hold only for a perfect crystal, since a real one's defects can outnumber so few carriers. At 600 K the coefficient can be tens of μV/K off, since the sums count no state over 18 kT from the Fermi level. At 300 K the gap is too wide for the sums to give them.", "The highest power factor is sought among the dopings of 10¹⁷ to 10²¹ per cm³ that give the coefficient the carriers' own sign, and leave the Fermi level within 0.5 eV of the gap. At 600 and 900 K it is still rising at one of those limits.", "The remaining notes are on the crystal's structure and ground state.", "Spin–orbit coupling narrows the gap in r²SCAN little, if at all. In our tests on such compounds of Pb, Bi or Po, that gap was typically 20 to 30% narrower than HSE06's, which may itself be too wide."]}, "run_times": {"this_property": ["r²SCAN+SOC single point with band energies, 6 runs (3 atoms, 6×6×6 k-mesh): from 8 s (bands at 4 k-points) to 37 s (bands at 112 k-points) on 4 vCPUs (Intel Xeon), summing to 1.9 min.", "Gaussian-process model of a hybrid's correction to the bands, 3 runs: 1 to 2 s each on 4 vCPUs (AMD EPYC), summing to 5 s.", "HSE06+SOC single point with band energies, 2 runs (3 atoms, 5×5×5 k-mesh, light settings): 37 s (bands at 28 k-points) and 56 s (bands at 20 k-points) on 16 vCPUs (Intel Xeon).", "BoltzTraP2, band interpolation and Boltzmann transport (3 atoms, 12 bands, 142 irreducible k-points): 13 s on 4 vCPUs (AMD EPYC).", "BoltzTraP2, band interpolation and search for valleys (3 atoms, 12 bands, 142 irreducible k-points): 5 s on 4 vCPUs (AMD EPYC).", "Together these used 34 vCPU-minutes."]}}